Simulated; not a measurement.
{"formula": "SrFeO3", "space_group": "C2/m", "property": "plasma frequency and Fermi velocity", "method": {"name": "r²SCAN+U (U = 2.5 eV on Fe)", "program": "The DFT code and BoltzTraP2 26.3.1", "known_error": "In our tests on 28 metals, its plasma frequencies missed the measured ones by 13% in the median and were mostly too high, most of all in the magnets Fe and FeSn, at 1.7 and 2.6 times the measured."}, "notes": ["BoltzTraP2 interpolated the bands from 1214 irreducible k-points. The sums over the Fermi surface are at 300 K, without spin–orbit coupling. The plasma frequency is Drude's, unscreened. All electrons are taken to have one mean free path λ, which isn't calculated. Correlations that make electrons heavier are left out.", "These figures depend on the U, and this method can leave a real Mott insulator metallic.", "These are the figures of the magnetic order that is given, and can change much with that order.", "The remaining notes are on the crystal's structure and ground state.", "r²SCAN+U can choose the wrong magnetic order, or give one to a crystal that really has none."], "caution": "Some of these results are doubtful; see the notes after them.", "values": {"plasma_frequency_eV": 0.71, "rms_fermi_velocity_1e5_m_per_s": 1.84, "resistivity_times_mean_free_path_1e-16_ohm_m2": 212, "lowest_plasma_frequency_eV": 0.19, "highest_plasma_frequency_eV": 0.94, "resistivity_times_mean_free_path_along_best_axis_1e-16_ohm_m2": 123, "resistivity_times_mean_free_path_along_worst_axis_1e-16_ohm_m2": null, "spin_polarisation_of_current_percent": 100}, "structure": {"cell": {"a": 9.487, "b": 5.478, "c": 13.625, "beta": 90.99}, "sites": [["Sr", "4i", 0.0029, 0, 0.2524], ["Sr", "4i", 0.3316, 0, 0.4097], ["Sr", "4i", 0.3387, 0, 0.0897], ["Fe", "2a", 0, 0, 0], ["Fe", "2c", 0, 0, 0.5], ["Fe", "4i", 0.3266, 0, 0.8454], ["Fe", "4i", 0.3374, 0, 0.6569], ["O", "4i", 0.1501, 0, 0.9075], ["O", "4i", 0.1819, 0, 0.5731], ["O", "4i", 0.4864, 0, 0.7518], ["O", "8j", 0.0734, 0.254, 0.4133], ["O", "8j", 0.0958, 0.2472, 0.0755], ["O", "8j", 0.2448, 0.2688, 0.2601]], "relaxed_in": "r²SCAN+U (U = 2.5 eV on Fe)", "starting_structure": "a calculated one from the Alexandria database"}, "ground_state": {"method": "r²SCAN+U", "program": "dft", "energy_above_hull_meV_per_atom": 24, "magnetic_order": "ferrimagnetic"}, "notes_on_the_results": {"notes": ["The plasma frequency is 0.94 eV along a, 0.79 along b and 0.19 normal to the ab plane, with a root mean square of 0.71.", "The resistivity times λ is 123 × 10⁻¹⁶ Ω m² along a, 185 along b and 1600 normal to the ab plane, with a harmonic mean of 212. A product of over 999 isn't given as a value, since it is only rough, and the k-mesh's noise can make it far too low.", "The mean plasma frequency is 0.71 eV for the majority spin and 0.01 eV for the minority spin, which add in squares. In these sums the two spins have 0.07 and 0.00 states per eV and atom. With one relaxation time, the current's spin polarisation is 100%, in favour of the majority spin.", "A plasma frequency under 0.2 eV may be mostly the k-mesh's noise.", "In this method it has few carriers, whose number rests on a slight overlap of the bands, so these figures are only rough.", "The remaining notes are on the crystal's structure and ground state.", "The crystal lies 24 meV per atom above another structure of this formula, one from the Materials Project in space group Pm-3m.", "The crystal comes out as a metal with its U, which suits insulators: a U favours moments, and an order of charges or orbitals that would open a gap can be missed."]}, "run_times": {"this_property": ["r²SCAN+U single point with band energies, 9 runs (30 atoms, 243 k-points, spin-polarised): from 55 s (bands at 164 k-points) to 2.2 min (bands at 431 k-points) on 16 vCPUs, summing to 15 min.", "BoltzTraP2, band interpolation and Boltzmann transport, 4 runs (30 atoms, 5 bands): from 2 s (64 irreducible k-points) to 6 s (1,214 irreducible k-points) on 4 vCPUs (Intel Xeon), summing to 12 s.", "Together these used 4.0 vCPU-hours."]}}